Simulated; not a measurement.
{"formula": "LaRh", "space_group": "Cmcm", "property": "an error bar on a formation energy", "method": {"name": "BEEF-vdW's ensemble, starting from the crystal as relaxed in r²SCAN", "program": "VASP 6.6.1", "settings": {"compare": "elements"}, "run_in": "BEEF-vdW", "as_run": ["Energies in BEEF-vdW, by VASP. Each spread is one standard deviation over its ensemble of functionals, with the structures and densities held.", "The crystal was relaxed again in BEEF-vdW, without spin, as its ground state had no moments, and its volume grew by 3.4%."], "by_quantity": ["formation energy: BEEF-vdW, with its ensemble's spread"], "in_general": "The crystal, its elements and competing phases are relaxed in BEEF-vdW, which has an ensemble of variants (Wellendorff et al., 2012). All variants are GGAs with the same dispersion, so their spread misses shared errors. Of our 124 nonmagnetic compounds, 65% had a measured enthalpy within one spread. BEEF-vdW's formation enthalpies averaged 0.18 eV per atom too shallow for insulators, 0.12 for carbides, nitrides and borides, and about right for intermetallics. VASP gives the energies, their parts, forces and stresses, and ASE makes the ensemble's members from the parts. Our own scripts step the structures to their minima, take differences between phases, and work out the members' spread and shares."}, "notes": ["Energies in BEEF-vdW, by VASP. Each spread is one standard deviation over its ensemble of functionals, with the structures and densities held.", "It wasn't set against any competing phase."], "values": {"formation_energy_in_BEEF-vdW_in_eV_per_atom": -0.764, "spread_of_the_formation_energy_over_BEEF-vdW's_ensemble_in_eV_per_atom": 0.17}, "structure": {"cell": {"a": 3.972, "b": 11.518, "c": 4.13}, "sites": [["La", "4c", 0, 0.1383, 0.25], ["Rh", "4c", 0, 0.4118, 0.25]], "relaxed_in": "r²SCAN", "starting_structure": "a calculated one from the Materials Project"}, "notes_on_the_results": {"notes": ["The crystal was relaxed again in BEEF-vdW, without spin, as its ground state had no moments, and its volume grew by 3.4%.", "Formation energy: −0.764 eV per atom, with a spread of 0.170, from double hcp La (space group P6_3/mmc) and fcc Rh (space group Fm-3m)."], "on_the_method": {"uncertainty_of_the_calculation": {"formation energy": "0.17 eV per atom"}}}, "run_times": {"this_calculation": ["VASP, BEEF-vdW single point (4 atoms, 75 k-points, light settings): 32 s on 16 vCPUs (AMD EPYC).", "The learned potential PET-OMat, finite-difference Hessian to precondition DFT's relaxation, 2 runs (4 atoms): 10 s each on 4 vCPUs (Intel Xeon).", "VASP, BEEF-vdW relaxation, 2 runs (4 atoms): 2.8 min (216 k-points, 4 steps) and 5.5 min (1,200 k-points, 3 steps) on 16 vCPUs.", "VASP, BEEF-vdW single point with its error ensemble, 3 runs: from 28 s (1 atom, 20×20×20 k-mesh) to 2.5 min (4 atoms, 1,200 k-points) on 16 vCPUs (AMD EPYC), summing to 5.0 min.", "Together these used 3.7 vCPU-hours."]}}